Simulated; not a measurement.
{"formula": "FeCl6", "space_group": "P-1", "property": "relaxed structure and formation energy", "method": {"name": "r²SCAN+U+rVV10 (U = 2.5 eV on Fe)", "program": "dft", "known_error": "On oxides and halides with a U in our tests, it missed measured formation enthalpies by 0.03 eV per atom and volumes by 2% on average. Its competing phases and elements may have used any of our builds. Put on one zero, their energies agreed within 0.13 meV per atom in nine of ten, but about one magnetic run in fifty ended in another state."}, "notes": ["The hull is built from a list of measured and predicted phases of these elements, in the same method. Most of those were relaxed by a learned potential and then loosely by DFT, which in a few left the potential's cell as it was.", "The energies of the metals with a U, and of O₂, F₂ and Cl₂, each have a shift that is fitted to measured formation enthalpies.", "A label such as Cl1 counts that element's sites, in the structure's order.", "The formation energy is relative to Fe's fitted energy and Cl₂'s fitted energy.", "Our list of phases has no other structure of this formula, so none was compared.", "DFT overbinds the Cl₃⁻ ion. In our test of the free ion, Cl⁻ and Cl₂ bind by 1.07 eV in CCSD(T), but by 1.50 in r²SCAN and 1.29 in HSE06. So a crystal that holds it can seem more stable than it is, by about that difference for each ion. In our tests on three salts of Br₃⁻ and I₃⁻, which are measured from the solid halogens, r²SCAN and HSE06 differed by under 0.1 eV, against 0.6 to 0.7 for those of F₃⁻.", "A non-collinear magnetic order, of which none was calculated, may be lower.", "Its gap is called direct or indirect in the zone of the magnetic cell, which is twice as large as the crystal's primitive cell and folds its bands.", "In our tests on five chlorides and bromides, the gap in r²SCAN with a U was up to 1.5 eV too narrow.", "r²SCAN+U+rVV10 can choose the wrong magnetic order, or give one to a crystal that really has none."], "caution": "Some of these results are doubtful; see the notes after them.", "structure": {"cell": {"a": 3.516, "b": 6.52, "c": 7.922, "alpha": 87.21, "beta": 77.89, "gamma": 75.05}, "sites": [["Fe", "1a", 0, 0, 0], ["Cl", "2i", 0.0709, 0.3763, 0.5858], ["Cl", "2i", 0.1446, 0.0026, 0.698], ["Cl", "2i", 0.3684, 0.2628, 0.0104]], "relaxed_in": "r²SCAN+U+rVV10 (U = 2.5 eV on Fe)", "before_relaxation": {"source": "a calculated one, made by putting other elements into a structure from the Materials Project or the Crystallography Open Database and relaxing it with the learned potential PET-OMat", "space_group": "C2/c", "cell": {"a": 3.632, "b": 13.084, "c": 20.661, "beta": 94.65}, "sites": [["Fe", "4a", 0, 0, 0], ["Cl", "8f", 0.0257, 0.367, 0.2022], ["Cl", "8f", 0.0404, 0.0849, 0.0892], ["Cl", "8f", 0.0824, 0.3911, 0.0414]]}}, "values": {"formation_energy_eV_per_atom": -0.511, "energy_above_hull_meV_per_atom": 91, "band_gap_eV": 0.28, "gap_is_direct": false, "least_direct_gap_eV": 0.44, "density_g_per_cm3": 2.6, "volume_Å3_per_atom": 24.51, "magnetic_order": "antiferromagnetic", "kind_of_order_is_decided_in_this_method": true, "net_moment_μB_per_formula_unit": 0.0, "dimensions_of_bonding": 1, "is_polar": false, "nearest_neighbours_Å": {"Cl–Cl": 2.09, "Fe–Cl": 2.34}, "neighbours": {"Fe": "6 Cl (2 at 2.34, 2 at 2.41 and 2 at 2.42 Å) [FeCl₆ octahedron, angles 87 to 93°]", "Cl1": "2 Cl at 2.09 and 2.52 Å (155° apart)", "Cl2": "1 Fe at 2.34 Å and 1 Cl at 2.52 Å (Fe–Cl–Cl 111°)", "Cl3": "2 Fe at 2.41 and 2.42 Å (93° apart)"}, "shortest_distances_of_other_pairs_Å": {"Fe–Fe": 3.52}, "lowest_mixture_of_other_formulas": [{"formula": "FeCl3", "space_group": "R-3", "share_of_atoms": 0.571, "formation_energy_eV_per_atom": -1.054, "structure_is_from": "the Materials Project"}, {"formula": "Cl2", "share_of_atoms": 0.429}], "energy_above_that_mixture_meV_per_atom": 91}, "notes_on_the_results": {"notes": ["A learned potential took the first steps in at least one of the crystal's relaxations, and DFT finished the one that gave this structure. No distortion of lower symmetry was looked for, except any that an order of spins or orbitals brings, so the crystal may be unstable against one.", "The crystal's relaxation began in space group C2/c with 14 atoms in the primitive cell, and didn't keep that symmetry.", "Through its 6 Cl, Fe shares edges with 2 Fe.", "The strongest bonds, judged by their lengths, form chains and separate Cl₂ groups, and the shortest contact between those is Cl–Cl at 2.52 Å.", "Occupations of the d shells' natural orbitals, out of 1 for each spin, with U = 2.5 eV on Fe: Fe, majority 1.00 × 4, 0.99 and minority 0.35, 0.32, 0.11, 0.09, 0.05.", "The electrons with a U may settle in several states, and this is the lowest that a search found in this cell."]}, "run_times": {"relaxation_and_ground_state": ["r²SCAN+U+rVV10 single point, 43 runs: from 10 s (14 atoms, 54 k-points, light settings) to 4.0 min (28 atoms, 40 k-points, spin-polarised, light settings) on 4 vCPUs, summing to 34 min.", "r²SCAN+U+rVV10 single point, 10 runs (spin-polarised, light settings): from 3 s (14 atoms, 80 k-points) to 4 s (56 atoms, 24 k-points) on one H100 GPU, summing to 37 s.", "r²SCAN+U+rVV10 single point, 69 runs (spin-polarised): from 6 s (14 atoms, 64 k-points, light settings) to 2.2 min (56 atoms, 16 k-points, light settings) on 16 vCPUs, summing to 43 min.", "r²SCAN+U+rVV10 search for the lowest filling of the orbitals, 6 runs (spin-polarised, light settings): from 61 s (28 atoms, 6 k-points) to 5.1 min (14 atoms, 12 k-points) on 4 vCPUs, summing to 16 min.", "r²SCAN+U+rVV10 search for the lowest filling of the orbitals (28 atoms, 4 k-points, spin-polarised, light settings): 60 s on 16 vCPUs (Intel Xeon).", "r²SCAN+U+rVV10 relaxation, 30 runs (spin-polarised): from 15 s (14 atoms, 45 k-points, 2 steps) to 8.9 min (28 atoms, 192 k-points, 7 steps) on 16 vCPUs, summing to 68 min.", "r²SCAN+U+rVV10 relaxation (14 atoms, 40 k-points, spin-polarised, 9 steps): 51 s on 4 vCPUs (AMD EPYC 9R45).", "r²SCAN+U+rVV10 relaxation, 12 runs (spin-polarised): from 4 s (14 atoms, 96 k-points, 2 steps) to 12 s (28 atoms, 66 k-points, 12 steps) on one H100 GPU, summing to 1.7 min.", "r²SCAN+U+rVV10 relaxation, unconverged (28 atoms, 50 k-points, spin-polarised, 30 steps): 4.8 min on 16 vCPUs (Intel Xeon).", "r²SCAN+U+rVV10 single point with band energies, 3 runs (14 atoms, 108 k-points, spin-polarised): from 15 s (bands at 30 k-points) to 90 s (bands at 60 k-points) on 16 vCPUs (Intel Xeon), summing to 2.5 min.", "Together these used 35 vCPU-hours and 2.3 min of an H100."]}}